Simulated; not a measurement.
{"material": "amorphous SiO₂/largely crystalline HfO₂ with an oxide layer of 75% Ba and 25% Sr", "family": "dipole layers between amorphous silica and largely crystalline hafnia", "design": {"dopant": "Sr", "codopant": "Ba", "share": 75}, "added_cations_1e14_per_cm2": {"Ba": 5.44, "Sr": 1.81}, "method": "Learned potentials made this structure. NEP89 quenched the two films, and PET-MAD relaxed them, and then, with every mass set to 25 u, melted the middle of the stack at 5000 K, held it at 3200 K for 4.5 ps, cooled it to 1400 K in 9 ps and then to 100 K, and relaxed it. r²SCAN at 500 eV (PAW, Γ point, dipole correction) then relaxed it for up to 12 steps, towards 0.12 eV/Å. Atoms tagged 0 stayed where the potentials put them, and those tagged 2 moved as one body. The undoped stacks' and crystalline oxides' values were calculated beforehand in the DFT code, with the same PAW files. A threshold shift is the vacuum step of a blank, which is the same stack with a layer of HfO₂, less this stack's.", "check_against_measurements": "This method missed its check: for six elements, differences between mean shifts were 0.32 V off, where 0.25 was allowed and predicting no change gives 0.44. That supports a large change's direction, and not its size. The other quantities are unchecked. No measured shift was compared for Ba. Measured with Sr alone, in other stacks: the most negative of five caps of unknown dose (Kirsch et al., Applied Physics Letters, 2008), whose shifts were 0.25 to 0.6 V in size (Sivasubramani et al., VLSI Symposium 2007).", "limits": "There is no silicon channel, gate metal or fixed charge, and the layer was put at the interface by hand. The potentials have no explicit long-range electrostatics. PET-MAD's energies favour large dipoles more than r²SCAN's do, so it probably exaggerates differences between layers. The slab's free faces can set its gap. The melt's height is fixed by an assumed volume for each oxide, which the added thickness mostly repeats.", "note": "This is one small glass. Its step scatters from glass to glass by 0.6 to 1.2 V, depending on the layer, so only the mean of many is a prediction. A state's shares are as the DFT code divides it among the atoms, and another division would give other shares.", "zero_of_the_shifts": "The blank only adds HfO₂ to HfO₂, which should shift nothing, yet its vacuum step lies 0.26 ± 0.05 V from that of the stack with no layer, for an unknown cause. So the zero of these shifts is unsure by about that much, and those from the blank were mostly more negative than the measured ones.", "threshold_shift_of_all_cells_V": {"mean": -1.369, "standard_error": 0.078, "cells": 128, "mean_from_the_stack_with_no_layer": -1.104}, "r2SCAN": {"vacuum_step_hafnia_less_silica_eV": 1.018, "slab_gap_eV": 2.971, "highest_filled_state_shares": {"Si": 0.0, "O": 0.89, "Hf": 0.01, "Ba": 0.1, "Sr": 0.0}, "lowest_empty_state_shares": {"Si": 0.26, "O": 0.7, "Hf": 0.0, "Ba": 0.02, "Sr": 0.02}, "threshold_shift_V": -2.884, "largest_force_left_eV_per_angstrom": 0.104, "dopants": {"Ba": {"effective_coordination_number": 5.09, "oxygen_bond_angstrom": 2.663, "share_of_its_oxygens_on_Si": 0.71, "share_of_its_oxygens_on_Hf": 0.38}, "Sr": {"effective_coordination_number": 4.86, "oxygen_bond_angstrom": 2.484, "share_of_its_oxygens_on_Si": 0.9, "share_of_its_oxygens_on_Hf": 0.2}}, "Si_O_Si_bridges": 41, "oxygens_on_one_Si": 14, "O_O_bonds": 0}, "structure_from_the_learned_potentials": {"cell_angstrom": [10.5, 10.5, 30.0], "elements": "Si O O O O Si O Si O O O O O O O O Si O O O O Si Si O Si Si Si Si O O O O O O O O O Si O O O Si Si O O O Si O Si Si Si Si O O Si O O O O O O O Si Si O O Si Si O Si O O O O O O O Hf O O O O O O Hf Hf Hf Hf Hf Hf Hf O O Hf Hf Hf Hf Hf Hf Hf Hf Hf Hf O O O O O Hf O O O Hf O O Hf O O O O O O O O O O O O O Hf O O Hf O O O O O Hf O O O O O Ba O Ba Sr Sr O Ba O O O Ba Ba O O Ba O", "tags": "0000011001100101111111111000100010000001101111100111010010010100111111102211121211121211122221211111122122122111212211122212221222112222111221121111111111111111", "positions_angstrom": [[9.438, 1.567, 7.53], [3.667, 6.087, 7.689], [10.252, 8.343, 5.909], [7.912, 2.169, 7.683], [0.241, 3.894, 8.811], [2.628, 8.183, 13.115], [2.152, 2.01, 13.653], [0.986, 3.529, 7.438], [6.335, 0.138, 7.444], [5.935, 7.264, 12.232], [9.217, 4.05, 10.847], [3.45, 8.221, 9.212], [4.907, 9.695, 5.552], [9.694, 5.197, 15.542], [9.073, 8.654, 8.409], [3.134, 10.275, 16.305], [1.754, 5.365, 12.2], [7.116, 5.396, 10.851], [0.907, 5.542, 10.816], [8.672, 5.379, 13.054], [4.036, 8.916, 12.745], [6.46, 6.842, 10.799], [2.53, 2.43, 12.188], [9.95, 8.07, 10.934], [10.196, 4.954, 9.906], [6.342, 1.71, 7.799], [2.511, 9.424, 8.622], [1.383, 8.343, 6.113], [5.993, 8.672, 14.624], [2.467, 2.821, 7.56], [5.47, 8.047, 7.493], [5.261, 2.635, 6.983], [9.605, 3.085, 13.94], [9.355, 0.16, 6.749], [1.267, 4.969, 6.763], [10.402, 2.577, 6.674], [9.43, 6.233, 9.149], [3.481, 10.419, 5.964], [10.253, 1.352, 8.924], [1.914, 10.382, 9.734], [5.246, 6.504, 9.736], [2.72, 5.62, 6.443], [9.814, 4.67, 14.045], [2.676, 6.66, 12.512], [5.918, 1.933, 9.327], [2.44, 8.235, 14.7], [3.495, 1.128, 17.18], [7.583, 8.795, 6.164], [6.082, 9.27, 6.629], [8.011, 4.485, 11.885], [1.958, 9.026, 16.08], [9.025, 7.705, 9.69], [2.229, 6.995, 5.679], [1.417, 2.114, 10.969], [9.071, 9.065, 6.82], [2.196, 9.582, 5.394], [1.444, 8.965, 12.35], [1.453, 8.596, 7.719], [3.56, 4.339, 5.776], [7.453, 7.893, 10.117], [3.37, 10.364, 7.604], [10.272, 0.085, 11.185], [4.518, 7.212, 8.502], [3.714, 2.834, 6.463], [3.977, 1.856, 11.733], [6.31, 9.921, 12.295], [10.356, 9.18, 12.084], [5.691, 8.658, 13.088], [0.547, 9.725, 15.929], [0.698, 0.919, 10.181], [0.81, 5.13, 13.479], [3.457, 1.497, 5.533], [0.312, 9.858, 22.58], [3.817, 2.084, 22.788], [0.433, 3.606, 18.9], [9.042, 3.476, 20.802], [3.899, 8.706, 19.041], [7.315, 0.612, 24.168], [7.184, 3.514, 18.804], [7.311, 9.858, 22.581], [2.087, 0.76, 20.764], [5.609, 8.695, 20.938], [2.025, 3.5, 20.964], [5.563, 7.019, 24.599], [7.324, 4.79, 20.421], [3.815, 0.611, 24.167], [9.071, 2.148, 19.009], [7.303, 10.131, 20.394], [2.086, 7.549, 19.196], [2.064, 8.45, 23.064], [9.064, 3.203, 23.084], [9.062, 4.577, 24.553], [2.065, 1.762, 24.604], [9.055, 7.443, 19.381], [5.564, 8.449, 23.064], [0.293, 10.158, 20.472], [1.969, 2.252, 19.317], [5.588, 2.209, 19.145], [5.575, 7.399, 19.363], [3.813, 4.858, 20.449], [3.78, 10.078, 20.496], [7.313, 5.869, 24.178], [3.813, 5.869, 24.178], [0.243, 6.272, 18.832], [9.063, 7.018, 24.599], [5.562, 9.823, 24.531], [5.494, 0.734, 20.571], [2.062, 4.577, 24.553], [5.565, 3.201, 23.085], [9.244, 2.166, 17.073], [7.344, 8.733, 18.886], [2.079, 8.724, 20.906], [0.313, 5.868, 24.177], [5.626, 3.433, 20.888], [3.812, 4.609, 22.599], [0.314, 0.612, 24.167], [9.025, 0.698, 20.624], [4.96, 1.777, 16.917], [0.351, 1.041, 18.968], [0.313, 4.61, 22.597], [5.563, 4.577, 24.552], [7.314, 4.611, 22.598], [2.061, 5.993, 20.594], [0.314, 2.087, 22.788], [9.066, 9.822, 24.532], [2.062, 7.018, 24.597], [7.281, 1.006, 18.83], [3.814, 7.332, 22.782], [0.313, 7.332, 22.78], [9.064, 8.448, 23.064], [3.888, 6.232, 18.864], [9.061, 6.0, 20.771], [2.066, 3.201, 23.084], [9.065, 1.761, 24.606], [7.313, 7.332, 22.781], [7.316, 2.087, 22.789], [3.611, 0.843, 18.791], [5.576, 5.968, 20.767], [0.303, 4.881, 20.456], [5.567, 1.761, 24.606], [2.065, 9.824, 24.532], [3.801, 3.41, 19.054], [8.994, 8.696, 20.956], [3.809, 9.857, 22.579], [1.355, 5.16, 16.738], [0.235, 8.737, 19.062], [4.88, 0.852, 14.33], [0.491, 1.567, 15.446], [5.113, 3.731, 10.73], [6.95, 3.383, 12.305], [7.491, 3.336, 15.928], [7.292, 1.098, 14.839], [7.321, 6.263, 18.912], [2.768, 4.098, 11.975], [8.217, 9.551, 15.806], [4.885, 10.43, 10.415], [9.408, 9.368, 13.309], [2.063, 7.817, 17.153], [8.272, 1.193, 12.583], [2.256, 2.18, 17.108]]}, "structure_after_r2SCAN": {"cell_angstrom": [10.5, 10.5, 30.0], "elements": "Si O O O O Si O Si O O O O O O O O Si O O O O Si Si O Si Si Si Si O O O O O O O O O Si O O O Si Si O O O Si O Si Si Si Si O O Si O O O O O O O Si Si O O Si Si O Si O O O O O O O Hf O O O O O O Hf Hf Hf Hf Hf Hf Hf O O Hf Hf Hf Hf Hf Hf Hf Hf Hf Hf O O O O O Hf O O O Hf O O Hf O O O O O O O O O O O O O Hf O O Hf O O O O O Hf O O O O O Ba O Ba Sr Sr O Ba O O O Ba Ba O O Ba O", "tags": "0000011001100101111111111000100010000001101111100111010010010100111111102211121211121211122221211111122122122111212211122212221222112222111221121111111111111111", "positions_angstrom": [[9.438, 1.567, 7.53], [3.667, 6.087, 7.689], [10.252, 8.343, 5.909], [7.912, 2.169, 7.683], [0.241, 3.894, 8.811], [2.517, 8.073, 13.173], [2.068, 1.868, 13.683], [0.986, 3.529, 7.438], [6.335, 0.138, 7.444], [5.89, 7.194, 12.264], [9.178, 4.018, 10.799], [3.45, 8.221, 9.212], [4.907, 9.695, 5.552], [9.597, 4.901, 15.594], [9.073, 8.654, 8.409], [2.906, 9.995, 16.379], [1.67, 5.259, 12.251], [7.069, 5.347, 10.887], [0.882, 5.481, 10.837], [8.594, 5.178, 13.098], [3.952, 8.78, 12.869], [6.436, 6.797, 10.833], [2.456, 2.344, 12.233], [9.901, 8.034, 10.956], [10.172, 4.938, 9.908], [6.342, 1.71, 7.799], [2.511, 9.424, 8.622], [1.383, 8.343, 6.113], [5.922, 8.548, 14.717], [2.467, 2.821, 7.56], [5.47, 8.047, 7.493], [5.261, 2.635, 6.983], [9.564, 2.868, 13.928], [9.355, 0.16, 6.749], [1.267, 4.969, 6.763], [10.402, 2.577, 6.674], [9.43, 6.233, 9.149], [3.481, 10.419, 5.964], [10.253, 1.352, 8.924], [1.892, 10.377, 9.723], [5.238, 6.498, 9.734], [2.72, 5.62, 6.443], [9.736, 4.45, 14.076], [2.576, 6.558, 12.564], [5.881, 1.897, 9.318], [2.208, 8.073, 14.733], [3.256, 0.832, 17.273], [7.583, 8.795, 6.164], [6.082, 9.27, 6.629], [7.969, 4.368, 11.855], [1.712, 8.768, 16.16], [8.997, 7.694, 9.694], [2.229, 6.995, 5.679], [1.354, 2.077, 10.999], [9.071, 9.065, 6.82], [2.196, 9.582, 5.394], [1.425, 8.91, 12.322], [1.453, 8.596, 7.719], [3.56, 4.339, 5.776], [7.423, 7.851, 10.127], [3.37, 10.364, 7.604], [10.215, 0.031, 11.163], [4.518, 7.212, 8.502], [3.714, 2.834, 6.463], [3.898, 1.769, 11.755], [6.199, 9.812, 12.375], [10.331, 9.146, 12.096], [5.608, 8.546, 13.186], [0.309, 9.49, 16.049], [0.655, 0.884, 10.197], [0.7, 4.976, 13.492], [3.457, 1.497, 5.533], [0.054, 9.554, 22.652], [3.559, 1.78, 22.86], [0.176, 3.286, 18.963], [8.795, 3.166, 20.866], [3.638, 8.39, 19.123], [7.057, 0.308, 24.241], [6.968, 3.18, 18.874], [7.053, 9.554, 22.654], [1.839, 0.458, 20.857], [5.362, 8.389, 20.997], [1.764, 3.202, 21.03], [5.305, 6.715, 24.672], [7.072, 4.479, 20.499], [3.557, 0.306, 24.239], [8.826, 1.822, 19.104], [7.043, 9.803, 20.468], [1.824, 7.254, 19.273], [1.805, 8.145, 23.136], [8.806, 2.898, 23.156], [8.804, 4.272, 24.625], [1.807, 1.458, 24.676], [8.8, 7.121, 19.453], [5.306, 8.145, 23.136], [0.041, 9.841, 20.556], [1.715, 1.934, 19.415], [5.352, 1.897, 19.221], [5.311, 7.078, 19.428], [3.555, 4.55, 20.52], [3.528, 9.766, 20.578], [7.055, 5.564, 24.251], [3.555, 5.565, 24.25], [-0.013, 5.954, 18.897], [8.805, 6.714, 24.671], [5.304, 9.519, 24.603], [5.242, 0.43, 20.631], [1.803, 4.272, 24.625], [5.307, 2.897, 23.157], [8.976, 1.749, 17.13], [7.093, 8.415, 18.939], [1.817, 8.424, 20.973], [0.055, 5.564, 24.249], [5.385, 3.13, 20.945], [3.554, 4.305, 22.671], [0.056, 0.308, 24.239], [8.759, 0.395, 20.681], [4.725, 1.472, 17.021], [0.106, 0.724, 19.06], [0.054, 4.306, 22.67], [5.305, 4.273, 24.625], [7.056, 4.306, 22.67], [1.806, 5.694, 20.651], [0.056, 1.783, 22.861], [8.808, 9.517, 24.604], [1.804, 6.714, 24.67], [7.031, 0.654, 18.865], [3.556, 7.028, 22.854], [0.055, 7.028, 22.853], [8.806, 8.143, 23.136], [3.627, 5.904, 18.913], [8.802, 5.693, 20.843], [1.808, 2.897, 23.156], [8.807, 1.457, 24.678], [7.055, 7.028, 22.853], [7.058, 1.782, 22.862], [3.338, 0.522, 18.871], [5.314, 5.664, 20.832], [0.045, 4.571, 20.529], [5.308, 1.457, 24.678], [1.807, 9.519, 24.604], [3.552, 3.09, 19.135], [8.731, 8.393, 21.016], [3.551, 9.553, 22.651], [1.223, 4.824, 16.898], [-0.02, 8.426, 19.137], [4.64, 0.707, 14.415], [0.334, 1.304, 15.479], [5.056, 3.649, 10.775], [6.924, 3.229, 12.182], [7.373, 3.272, 16.097], [6.993, 1.115, 14.898], [7.064, 5.929, 18.977], [2.707, 4.007, 12.051], [7.896, 9.725, 16.291], [4.884, 10.382, 10.475], [9.428, 9.346, 13.348], [1.826, 7.534, 17.204], [8.146, 1.03, 12.728], [2.026, 1.893, 17.182]]}, "run_times": ["melt and quench of 2 cells with the learned potential PET-MAD, 64 runs (160 atoms): 3,698 to 8,943 s each on 4 vCPUs (AMD EPYC, Intel Xeon).", "r²SCAN relaxation, 128 runs (160 atoms): 133 to 767 s each on 16 vCPUs (AMD EPYC, Intel Xeon).", "HSE06 single point, 4 runs (160 atoms): 456 to 1,087 s each on 16 vCPUs (AMD EPYC, Intel Xeon)."]}